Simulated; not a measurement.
{"formula": "NH4TlBr3", "space_group": "P1", "property": "electric field gradients and quadrupole couplings", "method": {"name": "r²SCAN+rVV10", "program": "dft", "known_error": "In our tests on 74 crystals, 83 quadrupole couplings of various elements lay typically 10% from the measured ones, and within 25% four times in five, though small ones can be far off."}, "notes": ["The gradients are for atoms at rest. Vzz is the tensor's principal value of largest size. A coupling is the size of eQVzz/h, for the isotope's tabulated quadrupole moment Q (Stone, IAEA, INDC(NDS)-0833, 2021). A site's number counts its element's sites in the structure's order.", "Spin–orbit coupling is left out, which can move the gradients at and beside Tl. In our tests it moved some heavy elements' by next to nothing, and Bi's in Bi₂Se₃ by over half.", "We haven't compared a gradient at Tl1 and Tl2 with measurement, so the known error doesn't cover it.", "Our tests had no ²H, and no ¹⁴N in a molecule. Where water or a CH₃, NH₃ or NH₄ group turns, a measured coupling is an average, and can be far smaller.", "The remaining notes are on the crystal's structure and ground state.", "The gap in r²SCAN+rVV10 is typically 20 to 30% too narrow, by our tests."], "caution": "The crystal's structure or ground state is in some doubt; see the notes after the results.", "values": {"sites": {"Tl1": {"Vzz_1e21_V_per_m2": 11.4, "asymmetry": 0.68}, "Tl2": {"Vzz_1e21_V_per_m2": -13.8, "asymmetry": 0.45}, "N1": {"Vzz_1e21_V_per_m2": -0.199, "asymmetry": 0.51, "isotope": "14N", "quadrupole_coupling_size_MHz": 0.098, "highest_NQR_line_MHz": 0.086}, "N2": {"Vzz_1e21_V_per_m2": 0.65, "asymmetry": 0.76, "isotope": "14N", "quadrupole_coupling_size_MHz": 0.319, "highest_NQR_line_MHz": 0.3}, "H1": {"Vzz_1e21_V_per_m2": 2.89, "asymmetry": 0.01, "isotope": "2H", "quadrupole_coupling_size_MHz": 0.2, "highest_NQR_line_MHz": 0.15}, "H2": {"Vzz_1e21_V_per_m2": 2.84, "asymmetry": 0.01, "isotope": "2H", "quadrupole_coupling_size_MHz": 0.196, "highest_NQR_line_MHz": 0.148}, "H3": {"Vzz_1e21_V_per_m2": 2.69, "asymmetry": 0.01, "isotope": "2H", "quadrupole_coupling_size_MHz": 0.186, "highest_NQR_line_MHz": 0.14}, "H4": {"Vzz_1e21_V_per_m2": 2.98, "asymmetry": 0.01, "isotope": "2H", "quadrupole_coupling_size_MHz": 0.206, "highest_NQR_line_MHz": 0.155}, "H5": {"Vzz_1e21_V_per_m2": 2.83, "asymmetry": 0.0, "isotope": "2H", "quadrupole_coupling_size_MHz": 0.196, "highest_NQR_line_MHz": 0.147}, "H6": {"Vzz_1e21_V_per_m2": 3.06, "asymmetry": 0.02, "isotope": "2H", "quadrupole_coupling_size_MHz": 0.212, "highest_NQR_line_MHz": 0.16}, "H7": {"Vzz_1e21_V_per_m2": 3.2, "asymmetry": 0.01, "isotope": "2H", "quadrupole_coupling_size_MHz": 0.221, "highest_NQR_line_MHz": 0.166}, "H8": {"Vzz_1e21_V_per_m2": 3.03, "asymmetry": 0.02, "isotope": "2H", "quadrupole_coupling_size_MHz": 0.209, "highest_NQR_line_MHz": 0.158}, "Br1": {"Vzz_1e21_V_per_m2": 11.3, "asymmetry": 0.3, "Vzz_axis": "at 77° to the line to its nearest atom, an H", "isotope": "79Br", "quadrupole_coupling_size_MHz": 84.6, "highest_NQR_line_MHz": 42.9}, "Br2": {"Vzz_1e21_V_per_m2": 36.8, "asymmetry": 0.17, "Vzz_axis": "at 80° to the line to its nearest atom, an H", "isotope": "79Br", "quadrupole_coupling_size_MHz": 275, "highest_NQR_line_MHz": 138}, "Br3": {"Vzz_1e21_V_per_m2": 4.43, "asymmetry": 0.39, "Vzz_axis": "at 63° to the line to its nearest atom, an H", "isotope": "79Br", "quadrupole_coupling_size_MHz": 33.1, "highest_NQR_line_MHz": 17.0}, "Br4": {"Vzz_1e21_V_per_m2": 47.9, "asymmetry": 0.08, "Vzz_axis": "towards a neighbouring Tl", "isotope": "79Br", "quadrupole_coupling_size_MHz": 358, "highest_NQR_line_MHz": 179}, "Br5": {"Vzz_1e21_V_per_m2": 31.4, "asymmetry": 0.13, "Vzz_axis": "towards a neighbouring Tl", "isotope": "79Br", "quadrupole_coupling_size_MHz": 235, "highest_NQR_line_MHz": 118}, "Br6": {"Vzz_1e21_V_per_m2": 37.5, "asymmetry": 0.1, "Vzz_axis": "towards a neighbouring Tl", "isotope": "79Br", "quadrupole_coupling_size_MHz": 280, "highest_NQR_line_MHz": 140}}}, "structure": {"cell": {"a": 6.428, "b": 6.687, "c": 8.583, "alpha": 99, "beta": 99.72, "gamma": 95.68}, "sites": [["Tl", "1a", 0, 0, 0], ["Tl", "1a", 0.0072, 0.5023, 0.5217], ["N", "1a", 0.4471, 0.9813, 0.5363], ["N", "1a", 0.5141, 0.4898, 0.0176], ["H", "1a", 0.4036, 0.5362, 0.0852], ["H", "1a", 0.3383, 0.8883, 0.4451], ["H", "1a", 0.5007, 0.3317, 0.9926], ["H", "1a", 0.4336, 0.1325, 0.5323], ["H", "1a", 0.4234, 0.9531, 0.6473], ["H", "1a", 0.4878, 0.5452, -0.088], ["H", "1a", 0.665, 0.5444, 0.0788], ["H", "1a", 0.5987, 0.9538, 0.5249], ["Br", "1a", 0.1192, 0.6561, 0.2279], ["Br", "1a", 0.42, 0.4857, 0.5972], ["Br", "1a", 0.4799, 0.9724, 0.9315], ["Br", "1a", 0.7539, 0.2285, 0.3083], ["Br", "1a", 0.9377, 0.4042, 0.8064], ["Br", "1a", 0.9496, 0.8861, 0.6078]], "relaxed_in": "r²SCAN+rVV10", "starting_structure": "a calculated one from the Alexandria database"}, "ground_state": {"method": "r²SCAN+rVV10", "program": "dft", "energy_above_hull_meV_per_atom": 21, "magnetic_order": "none"}, "notes_on_the_results": {"notes": ["By Löwdin's projections, Br2's p orbital along the axis of Vzz holds 1.57 electrons, and the two across it 1.91 each on average; Br4's p orbital along the axis of Vzz holds 1.50 electrons, and the two across it 1.92 each on average; Br6's p orbital along the axis of Vzz holds 1.56 electrons, and the two across it 1.89 each on average. These counts move charge from anions to cations, so they compare only between sites with like neighbours, and to about 0.03 electron. In our tests such counts followed large changes of a gradient, but not always those of about 10%.", "The remaining notes are on the crystal's structure and ground state.", "The crystal's relaxation moved far from the starting structure.", "The crystal's strongest bonds, judged by their lengths, formed layers before its relaxation, and now form a three-dimensional network."]}, "run_times": {"this_property": ["r²SCAN+rVV10 single point with electric field gradients (18 atoms, 120 k-points): 16 s on 16 vCPUs (Intel Xeon).", "r²SCAN+rVV10 single point (18 atoms, 120 k-points): 15 s on 16 vCPUs (AMD EPYC).", "Together these used 8.3 vCPU-minutes."]}}